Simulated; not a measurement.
{"material": "amorphous Zr₅₃Hf₄₀La₇ oxynitride with 50% N", "nominal_atomic_percent": {"Hf": 15.55, "La": 2.72, "N": 30.56, "O": 30.56, "Zr": 20.61}, "how_its_cells_were_made": "The learned potential PET-MAD-S 1.6 cooled 6 melts of about 100 atoms (starting temperature 4500 K) at 98 to 99 K/ps, with its pressure corrected to DFT's, to 45% of their starting temperature, and then to 300 K in a few ps. VASP, in r²SCAN+rVV10 without spin, then relaxed each glass's atoms and volume at 0 K. Springs kept the hot anions from pairing. So fast a quench leaves more disorder than a real glass has, and the composition may really crystallise or unmix.", "cell": "Number 3 of 6. One cell's values scatter about the glass's.", "atoms_in_the_cell": {"Hf": 16, "La": 2, "N": 30, "O": 30, "Zr": 20}, "structure": {"method": "A learned potential's quench, last relaxed in r²SCAN+rVV10 by our DFT code.", "cubic_cell_side_angstrom": 10.855, "positions_angstrom": {"Hf": [[5.27, 5.04, 3.85], [4.98, 6.33, 7.45], [10.35, 2.83, 8.16], [3.02, 1.67, 3.44], [2.37, 4.63, 2.46], [9.72, 9.19, 7.14], [8.79, 8.96, 1.7], [2.17, 4.27, 5.76], [5.2, 1.83, 8.83], [3.07, 7.59, 3.54], [0.86, 10.67, 1.89], [5.31, 1.85, 5.48], [7.6, 3.07, 2.82], [7.49, 8.38, 9.34], [6.05, 8.56, 3.21], [7.73, 7.22, 5.95]], "La": [[3.54, 9.69, 10.41], [5.31, 6.8, 0.56]], "N": [[0.8, 4.47, 4.16], [3.15, 5.47, 7.13], [10.11, 7.15, 2.39], [3.26, 5.41, 4.21], [1.89, 0.44, 9.29], [2.36, 6.55, 1.76], [7.58, 6.42, 10.3], [6.47, 3.4, 4.61], [1.16, 2.99, 1.78], [4.81, 0.79, 3.7], [9.3, 4.64, 8.0], [1.0, 3.52, 9.65], [1.06, 9.2, 0.44], [7.12, 8.88, 4.99], [8.79, 9.52, 10.57], [3.3, 2.49, 5.37], [9.05, 2.46, 6.54], [4.57, 0.46, 7.21], [0.4, 8.58, 8.33], [4.69, 9.23, 1.65], [3.38, 2.72, 8.64], [9.9, 8.12, 5.41], [6.44, 4.68, 1.94], [7.38, 7.52, 2.02], [8.98, 2.93, 10.06], [7.32, 10.2, 2.49], [6.94, 1.88, 1.3], [10.23, 5.75, 10.8], [4.55, 1.3, 10.82], [9.33, 4.01, 2.26]], "O": [[6.87, 0.45, 5.67], [5.95, 3.57, 9.8], [8.81, 7.4, 7.81], [8.74, 5.59, 5.09], [9.81, 0.72, 8.56], [7.05, 0.88, 9.28], [10.04, 10.0, 3.08], [3.39, 4.16, 0.32], [3.84, 8.16, 7.32], [1.11, 2.76, 6.88], [0.54, 5.9, 6.68], [8.89, 1.72, 3.7], [6.74, 5.21, 7.61], [9.76, 10.71, 5.79], [4.52, 5.98, 9.34], [5.99, 6.17, 5.39], [1.63, 7.65, 5.06], [4.4, 8.75, 4.68], [6.46, 2.55, 7.25], [10.45, 0.8, 0.58], [2.62, 0.69, 1.5], [1.7, 10.34, 6.29], [1.84, 9.27, 3.14], [7.9, 9.78, 7.76], [1.6, 6.45, 9.17], [5.67, 8.7, 9.94], [6.33, 7.92, 7.38], [1.04, 0.94, 3.78], [4.94, 6.85, 2.93], [4.01, 3.32, 2.66]], "Zr": [[8.51, 5.9, 1.45], [7.82, 3.99, 6.26], [5.36, 9.45, 6.3], [7.68, 4.61, 9.36], [8.36, 1.08, 10.78], [10.71, 2.83, 3.4], [0.13, 10.18, 9.71], [8.32, 10.67, 4.29], [0.65, 9.66, 4.77], [5.49, 0.27, 1.82], [10.55, 6.39, 4.5], [5.27, 3.27, 0.8], [2.39, 2.04, 10.54], [2.51, 1.18, 7.26], [10.4, 6.23, 8.62], [2.82, 4.73, 9.16], [10.52, 3.71, 0.35], [7.97, 0.97, 7.39], [1.95, 7.42, 7.2], [0.68, 7.18, 0.88]]}}, "density": {"method": "The volume that VASP's r²SCAN+rVV10 gave after the learned potential's quench.", "known_error": "It was 4% from the measured density (root mean square) in 45 oxide glasses and dense films.", "g_per_cm3": 7.61}, "thermal_conductivity": {"method": "Calculated by the harmonic theory of Allen and Feldman, in r²SCAN+rVV10 without spin, by our plane-wave PAW DFT code. That relaxed the cell's atoms again at its volume, to 0.003 eV/Å, and found its force constants by perturbation theory, at 500 eV and Γ. They were interpolated to 4×4×4 wavevectors, with the long-ranged forces of the Born charges. A mode's diffusivity sums its couplings to the others by the heat flux, and we gave that sum's delta function a Gaussian's standard deviation of 1.1 meV, which is four spacings of the lower half of the modes. The modes have Bose–Einstein statistics, and the structure is frozen at every temperature. Anharmonicity, the long free paths of sound waves, any electrons' heat and a film's interfaces are left out.", "known_error": "It usually reads low, and it failed its check on films. For about 55 bulk oxide glasses at room temperature, it gave a median 0.8 of the measured value, and 0.65 to 1.1 for eight in ten. About a quarter of those were measured as diffusivities, which we multiplied by our own heat capacities. For 19 oxide and nitride films the median was 0.8 too, but that range was 0.5 to 1.6, and it predicted the changes between one laboratory's films no better than assuming none. In–Zn and In–Ga–Zn oxides read 0.45 to 0.75, and no oxide of Hf or Zr could be checked. Other temperatures are nearly unchecked, and the cold values can be much lower still, as Si₃N₄'s was at 100 K.", "at_300_k_w_per_m_k": 0.872, "along_x_y_and_z_at_300_k_w_per_m_k": [0.934, 0.824, 0.857], "by_temperature_w_per_m_k": {"100 K": 0.43, "150 K": 0.595, "200 K": 0.719, "250 K": 0.808, "300 K": 0.872, "400 K": 0.95, "500 K": 0.994, "600 K": 1.02}}, "dielectric_response": {"method": "Perturbation theory in r²SCAN+rVV10 by our DFT code, on a shifted 2×2×2 mesh, with the ions' part from the harmonic modes at Γ. One soft mode can dominate that part in a cell.", "known_error": "These weren't themselves checked against measurements. In 356 oxide cells both constants were a median 2% above those of a method in VASP, whose static constant erred by about 25% against measured oxides. That one was 1.6 to 1.8 times too high for five of nine films with much La or Zr, and only 0.4 to 0.6 of the four highest measured constants, those of Nb₂O₅, SrTa₂O₆, LaLuO₃ and a bismuth borate.", "electronic_dielectric_constant": 6.48, "static_dielectric_constant": 30.6, "mean_born_charges_e": {"Hf": 4.86, "La": 4.33, "N": -3.43, "O": -2.84, "Zr": 5.08}}, "run_times": ["r²SCAN+rVV10 relaxation, perturbation theory with a field and Allen–Feldman sums in our DFT code (98 atoms): 681 s on 16 vCPUs (AMD EPYC)."]}